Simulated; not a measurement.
{"formula": "Y5TaRu6", "space_group": "Immm", "property": "Mössbauer parameters", "of": {"nucleus": "99Ru"}, "method": {"name": "r²SCAN", "program": "dft", "known_error": "In our tests its isomer shifts missed 11 measured ones by 0.06 mm/s on average, of a range of 1.9."}, "notes": ["The parameters are for atoms at rest. Velocities are for the γ ray of 89.4 keV. The coupling is eQVzz, for the excited level's tabulated quadrupole moment Q of +231 mb (Stone, IAEA, INDC(NDS)-0833, 2021). A site's number counts its element's sites in the structure's order.", "The isomer shift is against Ru metal, from the density at the nucleus by a straight line that is fitted to the measured shifts of 11 sites. Four of those are complex ions, which we calculated in salts of our own choice. We haven't compared this nucleus's calculated couplings with measured ones.", "Spin–orbit coupling is left out, which can move the gradients at and beside Ta. In our tests it moved some heavy elements' by next to nothing, and Bi's in Bi₂Se₃ by over half."], "values": {"sites": {"Ru1": {"isomer_shift_mm_per_s": -0.17, "quadrupole_coupling_mm_per_s": -0.21, "Vzz_1e21_V_per_m2": -2.68, "asymmetry": 0.41, "Vzz_axis": "along a"}, "Ru2": {"isomer_shift_mm_per_s": -0.15, "quadrupole_coupling_mm_per_s": -0.08, "Vzz_1e21_V_per_m2": -1.02, "asymmetry": 0.17, "Vzz_axis": "towards a neighbouring Ta"}}, "mean_isomer_shift_mm_per_s": -0.16}, "structure": {"cell": {"a": 4.73, "b": 6.733, "c": 14.163}, "sites": [["Y", "2a", 0, 0, 0], ["Y", "4i", 0, 0, 0.3327], ["Y", "4j", 0.5, 0, 0.1653], ["Ta", "2d", 0.5, 0, 0.5], ["Ru", "4h", 0, 0.2277, 0.5], ["Ru", "8l", 0, 0.263, 0.1564]], "relaxed_in": "r²SCAN", "starting_structure": "a guess, made by putting other elements into another crystal's structure, and relaxing or resizing it with learned potentials"}, "ground_state": {"method": "r²SCAN", "program": "dft", "energy_above_hull_meV_per_atom": 17, "magnetic_order": "none"}, "notes_on_the_results": {"notes": ["By Löwdin's projections, Ru1's d orbitals hold 7.48 electrons, and dxy + dx²−y² − (dxz + dyz)/2 − dz² is +0.09, with z along the axis of Vzz; Ru2's d orbitals hold 7.53 electrons, and dxy + dx²−y² − (dxz + dyz)/2 − dz² is +0.10, with z along the axis of Vzz. These counts move charge from anions to cations, so they compare only between sites with like neighbours, and to about 0.03 electron. A positive imbalance makes Vzz more positive, but uneven p orbitals, which aren't counted, often outweigh it."]}, "run_times": {"this_property": ["r²SCAN single point with electric field gradients, 2 runs (12 atoms): 9 s (432 k-points) and 19 s (960 k-points) on 16 vCPUs (AMD EPYC).", "r²SCAN single point (12 atoms, 432 k-points): 14 s on 16 vCPUs (AMD EPYC).", "Together these used 11 vCPU-minutes."]}}